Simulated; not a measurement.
{"formula": "K2Pd2US4", "space_group": "C2/m", "property": "band gap", "method": {"name": "HSE06, without phonons or spin–orbit coupling", "program": "dft", "known_error": "We have no test on such magnets, and in our tests on four magnetic dioxides of actinides HSE06 missed the measured gap by 0.3 eV on average."}, "notes": ["Whether the gap is direct is judged in the zone of the magnetic cell, which is twice as large as the crystal's primitive cell and folds its bands.", "HSE06 with spin–orbit coupling isn't set up here for magnets.", "Spin–orbit coupling, which is left out, splits a partly filled f shell, and may change this gap markedly.", "The remaining notes are on the crystal's structure and ground state.", "A partly filled 5f shell has several states in r²SCAN, and a calculation can end in one that is up to 0.1 eV per atom above the lowest, with another gap and another ranking of the magnetic orders. In our tests, r²SCAN's volumes for metals with moments on uranium ran from 4% too small to 7% too large.", "DFT can miss strong correlation in the 5f bands of uranium, so the real states at the Fermi level may be quite different.", "r²SCAN can give a metal moments that are too large, or that the real one lacks, and can choose the wrong order."], "caution": "The crystal's structure or ground state is in some doubt; see the notes after the results.", "structure": {"cell": {"a": 14.526, "b": 3.981, "c": 7.58, "beta": 110.02}, "sites": [["K", "4i", 0.1347, 0, 0.5702], ["Pd", "4i", 0.3123, 0, 0.9858], ["U", "2a", 0, 0, 0], ["S", "4i", 0.1906, 0, 0.1885], ["S", "4i", 0.484, 0, 0.2305]], "relaxed_in": "r²SCAN", "starting_structure": "a calculated one from the Alexandria database"}, "values": {"band_gap_eV": 0.26, "gap_type": "indirect", "least_direct_gap_eV": 0.32, "band_gap_with_spin_orbit_eV": null}, "ground_state": {"method": "r²SCAN", "program": "dft", "energy_above_hull_meV_per_atom": 47, "band_gap_eV": 0.0, "band_gap_with_spin_orbit_eV": 0.0, "magnetic_order": "antiferromagnetic"}, "notes_on_the_results": {"notes": ["The remaining notes are on the crystal's structure and ground state.", "The ground state's moments on uranium are the spins alone, without the orbital moments that spin–orbit coupling brings. The real moments on uranium, and their order, may be quite different, and in many such metals they vanish.", "The ground state's bands, in r²SCAN, touch or overlap only slightly, and that functional can close a real gap.", "Spin–orbit coupling takes the ground state's density of states at the Fermi level from 0.19 to 0.29 per eV per atom."]}, "run_times": {"this_property": ["HSE06 single point with band energies, with its SCF unconverged, 2 runs (18 atoms, 48 k-points, bands at 9 k-points, spin-polarised): 2.2 to 7.2 min each on 32 vCPUs.", "PBEsol+U single point, with its SCF unconverged (18 atoms, 8 k-points, spin-polarised): 66 s on 4 vCPUs (Intel Xeon).", "PBEsol+U single point, 2 runs (18 atoms, 8 k-points, spin-polarised): 8 s to 13 min each on 4 vCPUs.", "PBEsol+U search for the lowest filling of the orbitals (18 atoms, 8 k-points, spin-polarised, light settings): 3.5 min on 4 vCPUs (AMD EPYC).", "HSE06 single point with band energies, 2 runs (18 atoms, 48 k-points, spin-polarised): 21 min (bands at 9 k-points) and 50 min (bands at 7 k-points) on 32 vCPUs.", "Together these used 44 vCPU-hours."]}}